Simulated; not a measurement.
{"formula": "SmZn12", "space_group": "I4/mmm", "property": "vacancy", "of": {"defect": "Zn vacancy", "site": ["Zn", "8f", 0.25, 0.25, 0.25], "charge": 0}, "method": {"name": "r²SCAN supercell, relaxed in a fixed cell", "program": "our DFT code", "known_error": "In 25 pure metals the vacancy's energy was 0.3 eV from the measured one on average and up to 1.1 eV off; no alloy or metallic compound was checked, and of magnetic compounds only two oxides, whose O vacancies were 0.3 and 0.9 eV too high."}, "notes": ["It is in a supercell of 52 atoms that repeats every 10.2 Å.", "Its cell was run without spin, so no moment was looked for.", "The 4f electrons of Sm are held in the core, so their moments are left out, and their number can't change beside a vacancy.", "An element's sites are numbered in the order in which the structure lists them.", "The remaining notes are on the crystal's structure and ground state.", "Sm is calculated as trivalent, with its 4f electrons held in the core, so their moment and levels are left out. Its PAW file is pslibrary's, regenerated with an added f projector that was set by agreement with VASP."], "caution": "Some of these results are doubtful; see the notes after them.", "values": {"formation_energy_with_its_atom_put_in_its_element_eV": 0.85, "the_same_with_no_atom_moved_eV": 1.07, "element_as": "hcp Zn (space group P6_3/mmc)", "change_of_net_moment_without_4f_moments_muB": null}, "structure": {"cell": {"a": 8.796, "c": 5.126}, "sites": [["Sm", "2a", 0, 0, 0], ["Zn", "8f", 0.25, 0.25, 0.25], ["Zn", "8i", 0.3555, 0, 0], ["Zn", "8j", 0.2799, 0.5, 0]], "relaxed_in": "r²SCAN", "starting_structure": "a measured one from the Crystallography Open Database"}, "ground_state": {"method": "r²SCAN", "program": "our DFT code", "energy_above_hull_meV_per_atom": 8, "magnetic_order_without_4f_moments": "none"}, "notes_on_the_results": {"notes": ["Of the sites that DFT relaxed, the cheapest is Zn1.", "Relaxing moves the nearest atoms: 10 Zn by 0.09 Å inwards on average.", "A learned potential (PET-OMat) gave DFT its first guesses, and found no other low minimum by pushing the atoms around this vacancy. Also relaxed: Zn3, 0.12 eV higher (its largest move is Zn's 0.13 Å); Zn2, 0.19 eV higher (its largest move is Zn's 0.05 Å). Part of that comparison is only on the relaxation's coarser k-points.", "The crystal lies above a mixture that has elemental Zn, so Zn's chemical potential in it may be above the element's, which would raise the energy by as much."]}, "run_times": {"this_property": ["The learned potential PET-OMat, relaxations of a supercell with a vacancy (51 atoms, 3 defect positions): 50 s on 16 vCPUs (AMD EPYC).", "Our DFT code, r²SCAN relaxation in a fixed cell, 4 runs (3×3×3 k-mesh, 4 steps): from 31 s to 36 s (both of those: 51 atoms) on 16 vCPUs (AMD EPYC), summing to 2.3 min.", "Our DFT code, r²SCAN single point, 6 runs: from 11 s (13 atoms, 768 k-points) to 1.8 min (51 atoms, 192 k-points) on 16 vCPUs (AMD EPYC), summing to 5.0 min.", "Our DFT code, r²SCAN single point (13 atoms, 108 k-points): 8 s on 4 vCPUs (AMD EPYC).", "Together these used 2.2 vCPU-hours.", "Its runs, timed or not, include those on the perfect crystal, but not any shared ones behind its element's energy."]}}